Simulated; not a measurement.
{"formula": "Na2BiMoF8", "space_group": "P2/m", "property": "electric field gradients and quadrupole couplings", "method": {"name": "r²SCAN+U (U = 2.7 eV on Mo)", "program": "dft", "known_error": "In our tests on 74 crystals, none a known magnet or with a U, 83 quadrupole couplings lay typically 10% from the measured ones, but small ones can be far off, and in four salts with nearly degenerate d orbitals Fe's Mössbauer splittings were mostly 1.6 to 3 times too large."}, "notes": ["The gradients are for atoms at rest. Vzz is the tensor's principal value of largest size. A coupling is the size of eQVzz/h, for the isotope's tabulated quadrupole moment Q (Stone, IAEA, INDC(NDS)-0833, 2021, and for Bi arXiv:2503.19488). A site's number counts its element's sites in the structure's order. The gradients are calculated with harder PAW data than usual, which can change the gradients at elements other than Bi by about a tenth.", "Spin–orbit coupling is left out, which can move the gradients at and beside Bi. In our tests it moved some heavy elements' by next to nothing, and Bi's in Bi₂Se₃ by over half.", "The gradients are those of the magnetic state, whose order, uneven filling of the orbitals or slight distortion can give a site a gradient or an asymmetry that the structure's symmetry forbids. Where it makes a site's atoms differ, the largest is given. An NQR line leaves out the hyperfine field of that order, which would split it.", "The remaining notes are on the crystal's structure and ground state.", "The gap in r²SCAN+U may be too narrow, but a U on Mo or W can also open a gap in a crystal that is really a metal.", "r²SCAN+U can choose the wrong magnetic order, or give one to a crystal that really has none."], "caution": "Some of these results are doubtful; see the notes after them.", "values": {"sites": {"Na": {"Vzz_1e21_V_per_m2": 1.02, "asymmetry": 0.04, "isotope": "23Na", "quadrupole_coupling_size_MHz": 2.55, "highest_NQR_line_MHz": 1.28}, "Bi": {"Vzz_1e21_V_per_m2": 20.1, "asymmetry": 0.18, "Vzz_axis": "at 88° to its shortest bond (to F)", "isotope": "209Bi", "quadrupole_coupling_size_MHz": 205, "highest_NQR_line_MHz": 34.1}, "Mo": {"Vzz_1e21_V_per_m2": -9.05, "asymmetry": 0.39, "isotope": "95Mo", "quadrupole_coupling_size_MHz": 4.81, "highest_NQR_line_MHz": 1.4}, "F1": {"Vzz_1e21_V_per_m2": 5.37, "asymmetry": 0.4}, "F2": {"Vzz_1e21_V_per_m2": 7.62, "asymmetry": 0.04}, "F3": {"Vzz_1e21_V_per_m2": 6.57, "asymmetry": 0.84}}}, "structure": {"cell": {"a": 4.062, "b": 7.336, "c": 5.44, "beta": 93}, "sites": [["Na", "2i", 0, 0.2647, 0], ["Bi", "1g", 0.5, 0, 0.5], ["Mo", "1h", 0.5, 0.5, 0.5], ["F", "2m", 0.0162, 0, 0.2581], ["F", "2n", 0.0857, 0.5, 0.2684], ["F", "4o", 0.4365, 0.2694, 0.7292]], "relaxed_in": "r²SCAN+U (U = 2.7 eV on Mo)", "starting_structure": "a calculated one from the Alexandria database"}, "ground_state": {"method": "r²SCAN+U", "program": "dft", "energy_above_hull_meV_per_atom": 49, "magnetic_order": "antiferromagnetic"}, "notes_on_the_results": {"notes": ["By Löwdin's projections, Bi's p orbital along the axis of Vzz holds 0.38 electrons, and the two across it 0.43 each on average. These counts move charge from anions to cations, so they compare only between sites with like neighbours, and to about 0.03 electron. In our tests an imbalance of under 0.2 electron followed the gradient poorly.", "Where the asymmetry is near 1, Vzz's sign and axis say little."]}, "run_times": {"this_property": ["r²SCAN+U single point with electric field gradients (24 atoms, 120 k-points, spin-polarised, 800 eV cutoff): 29 s on 16 vCPUs (AMD EPYC).", "r²SCAN+U single point (24 atoms, 120 k-points, spin-polarised): 38 s on 16 vCPUs (Intel Xeon).", "Together these used 18 vCPU-minutes."]}}